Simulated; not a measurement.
{"material": "amorphous SiO₂/largely crystalline HfO₂ with an oxide layer of 75% Ta and 25% Li", "family": "dipole layers between amorphous silica and largely crystalline hafnia", "design": {"dopant": "Li", "codopant": "Ta", "share": 75}, "added_cations_1e14_per_cm2": {"Li": 1.81, "Ta": 5.44}, "method": "Learned potentials made this structure. NEP89 quenched the two films, and PET-MAD relaxed them, and then, with every mass set to 25 u, melted the middle of the stack at 5000 K, held it at 3200 K for 4.5 ps, cooled it to 1400 K in 9 ps and then to 100 K, and relaxed it. r²SCAN at 500 eV (PAW, Γ point, dipole correction) then relaxed it for up to 12 steps, towards 0.12 eV/Å. Atoms tagged 0 stayed where the potentials put them, and those tagged 2 moved as one body. The undoped stacks' and crystalline oxides' values were calculated beforehand in the DFT code, with the same PAW files. A threshold shift is the vacuum step of a blank, which is the same stack with a layer of HfO₂, less this stack's.", "check_against_measurements": "This method missed its check: for six elements, differences between mean shifts were 0.32 V off, where 0.25 was allowed and predicting no change gives 0.44. That supports a large change's direction, and not its size. The other quantities are unchecked. No measured shift was compared for Li.", "limits": "There is no silicon channel, gate metal or fixed charge, and the layer was put at the interface by hand. The potentials have no explicit long-range electrostatics. PET-MAD's energies favour large dipoles more than r²SCAN's do, so it probably exaggerates differences between layers. The slab's free faces can set its gap. The melt's height is fixed by an assumed volume for each oxide, which the added thickness mostly repeats.", "note": "This is one small glass. Its step scatters from glass to glass by 0.6 to 1.2 V, depending on the layer, so only the mean of many is a prediction. A state's shares are as the DFT code divides it among the atoms, and another division would give other shares.", "zero_of_the_shifts": "The blank only adds HfO₂ to HfO₂, which should shift nothing, yet its vacuum step lies 0.26 ± 0.05 V from that of the stack with no layer, for an unknown cause. So the zero of these shifts is unsure by about that much, and those from the blank were mostly more negative than the measured ones.", "threshold_shift_of_all_cells_V": {"mean": -0.517, "standard_error": 0.08, "cells": 126, "mean_from_the_stack_with_no_layer": -0.257}, "r2SCAN": {"vacuum_step_hafnia_less_silica_eV": -2.064, "slab_gap_eV": 3.983, "highest_filled_state_shares": {"Si": 0.02, "O": 0.96, "Hf": 0.01, "Ta": 0.02, "Li": 0.0}, "lowest_empty_state_shares": {"Si": 0.01, "O": 0.31, "Hf": 0.03, "Ta": 0.65, "Li": 0.0}, "threshold_shift_V": 0.089, "largest_force_left_eV_per_angstrom": 0.09, "dopants": {"Li": {"effective_coordination_number": 2.97, "oxygen_bond_angstrom": 1.929, "share_of_its_oxygens_on_Si": 0.2, "share_of_its_oxygens_on_Hf": 0.6}, "Ta": {"effective_coordination_number": 4.82, "oxygen_bond_angstrom": 1.931, "share_of_its_oxygens_on_Si": 0.46, "share_of_its_oxygens_on_Hf": 0.29}}, "Si_O_Si_bridges": 43, "oxygens_on_one_Si": 11, "O_O_bonds": 0}, "structure_from_the_learned_potentials": {"cell_angstrom": [10.5, 10.5, 29.0], "elements": "Si Si O O O Si O Si Si O O Si O O Si O O O O O O Si O O Si Si Si Si O O O Si O O O O Si O Si O O O O O Si O O O Si O O Si O Si O O Si O O O Si O Si O O O O O Si O Si O O O O Hf O Hf O Hf O O Hf O Hf Hf O O Hf O O O Hf O Hf O Hf O O O Hf O Hf O Hf Hf O Hf O O O O O O O O O O O O Hf O O O O Hf Hf O O Hf O O O Hf Hf Hf O Hf O O Hf O O O O O O O O Ta Li O Ta O O O O O Ta O Li Ta O O O O Ta Ta", "tags": "011011000100011110110110101111011001110111111100100100111010000011000100212111112222122221121212211111221112212111212121221212121222212221112211111111111111111111111111", "positions_angstrom": [[5.265, 9.789, 6.125], [7.669, 5.695, 9.217], [8.921, 9.542, 16.437], [4.364, 3.748, 6.53], [8.638, 4.918, 10.28], [0.634, 7.057, 11.967], [2.082, 4.79, 7.181], [4.171, 7.804, 8.139], [0.012, 1.104, 6.852], [3.915, 9.536, 11.765], [4.382, 6.175, 7.858], [0.307, 8.926, 5.861], [2.952, 1.602, 7.335], [6.476, 0.386, 12.82], [8.39, 7.886, 10.915], [6.533, 2.497, 10.848], [5.618, 5.155, 12.993], [5.263, 8.869, 7.503], [0.154, 3.643, 11.366], [7.582, 9.052, 11.649], [6.665, 4.502, 8.651], [3.465, 8.103, 11.116], [1.799, 2.936, 9.058], [0.81, 10.486, 5.964], [7.452, 9.636, 13.143], [8.231, 9.89, 6.098], [9.634, 10.306, 15.228], [4.563, 5.301, 11.81], [0.502, 5.697, 13.098], [0.652, 9.743, 15.036], [0.596, 0.721, 8.35], [5.973, 1.822, 12.26], [9.606, 3.504, 13.827], [3.448, 6.298, 5.489], [4.139, 8.991, 5.199], [9.526, 7.464, 11.989], [3.283, 0.516, 11.477], [4.37, 1.628, 11.929], [2.056, 1.378, 8.668], [1.881, 7.938, 11.262], [9.288, 8.362, 9.651], [6.973, 8.42, 14.168], [7.22, 6.895, 10.272], [3.127, 4.749, 12.362], [10.239, 4.761, 10.234], [2.043, 0.472, 12.553], [1.498, 8.148, 5.07], [10.365, 4.466, 8.657], [0.277, 4.072, 12.908], [6.758, 9.815, 5.439], [2.825, 8.132, 7.28], [5.853, 3.42, 9.641], [8.307, 6.558, 7.95], [2.994, 7.885, 5.672], [3.944, 8.261, 9.606], [2.788, 0.676, 9.937], [2.873, 4.537, 13.938], [8.932, 0.849, 6.489], [8.819, 10.174, 13.825], [9.318, 9.075, 5.171], [3.603, 5.219, 6.75], [0.397, 2.699, 6.742], [4.455, 2.186, 7.137], [5.073, 0.924, 6.3], [4.86, 4.44, 10.456], [0.589, 6.056, 10.605], [5.297, 2.321, 8.536], [10.45, 8.149, 7.279], [1.056, 3.74, 7.85], [4.349, 6.884, 11.639], [9.045, 8.014, 8.108], [8.076, 9.159, 7.53], [2.064, 5.683, 23.871], [3.741, 9.815, 18.278], [9.059, 5.683, 23.867], [9.088, 8.7, 18.296], [2.075, 7.072, 19.896], [3.817, 5.908, 19.754], [2.704, 5.947, 14.758], [7.278, 0.714, 19.801], [9.053, 2.873, 23.927], [2.058, 0.432, 23.877], [0.31, 1.724, 23.505], [0.314, 0.471, 21.921], [8.837, 3.443, 18.602], [9.066, 9.562, 22.407], [9.064, 0.434, 23.878], [0.31, 3.197, 22.118], [3.812, 6.972, 23.503], [9.294, 1.812, 19.734], [5.605, 7.129, 19.76], [5.561, 8.122, 23.93], [7.266, 5.971, 19.879], [5.557, 0.432, 23.863], [1.977, 8.458, 18.443], [7.319, 0.465, 21.921], [2.062, 4.31, 22.4], [9.001, 4.641, 20.316], [3.586, 8.473, 14.318], [1.92, 1.813, 19.713], [5.558, 3.285, 18.436], [5.47, 9.831, 20.226], [9.057, 4.308, 22.401], [7.297, 5.719, 21.921], [0.243, 5.95, 19.759], [3.796, 0.716, 19.76], [0.296, 4.338, 18.538], [5.554, 4.312, 22.404], [2.064, 2.875, 23.928], [8.873, 7.129, 19.764], [2.062, 8.125, 23.929], [7.408, 7.417, 17.38], [2.07, 9.764, 20.253], [3.878, 2.041, 18.077], [7.316, 8.443, 22.118], [9.096, 9.795, 20.197], [5.557, 5.68, 23.882], [0.223, 7.332, 18.208], [3.799, 0.463, 21.916], [7.571, 5.333, 14.96], [5.562, 9.554, 22.4], [5.554, 2.873, 23.928], [2.16, 4.586, 20.248], [3.812, 8.439, 22.11], [5.502, 1.835, 20.017], [3.806, 1.723, 23.497], [2.191, 3.375, 18.454], [3.808, 3.187, 22.102], [5.476, 4.579, 20.252], [7.311, 6.972, 23.505], [0.314, 8.443, 22.108], [0.316, 5.72, 21.916], [7.304, 3.193, 22.108], [0.338, 0.523, 19.869], [0.314, 6.976, 23.499], [2.063, 9.561, 22.402], [3.816, 5.716, 21.919], [5.514, 8.655, 18.43], [7.269, 2.11, 18.342], [0.408, 9.864, 18.241], [7.307, 1.726, 23.499], [9.066, 8.123, 23.93], [3.811, 4.596, 18.224], [7.227, 4.688, 18.391], [7.224, 9.755, 18.435], [9.376, 7.258, 15.252], [1.552, 3.523, 13.86], [1.068, 7.886, 13.469], [3.799, 7.265, 17.936], [5.976, 4.206, 14.713], [4.24, 0.051, 16.546], [4.005, 3.733, 14.719], [0.747, 6.819, 15.068], [5.155, 8.789, 16.384], [1.552, 2.834, 16.624], [6.335, 2.745, 13.554], [5.874, 3.413, 16.4], [3.118, 0.502, 15.171], [7.499, 7.127, 15.486], [5.385, 6.229, 15.534], [3.216, 2.308, 15.752], [3.962, 7.409, 15.848], [9.955, 1.357, 15.478], [9.025, 3.508, 16.658], [0.422, 5.137, 15.736], [1.943, 7.778, 16.311], [2.259, 9.842, 14.084], [10.436, 3.184, 15.578]]}, "structure_after_r2SCAN": {"cell_angstrom": [10.5, 10.5, 29.0], "elements": "Si Si O O O Si O Si Si O O Si O O Si O O O O O O Si O O Si Si Si Si O O O Si O O O O Si O Si O O O O O Si O O O Si O O Si O Si O O Si O O O Si O Si O O O O O Si O Si O O O O Hf O Hf O Hf O O Hf O Hf Hf O O Hf O O O Hf O Hf O Hf O O O Hf O Hf O Hf Hf O Hf O O O O O O O O O O O O Hf O O O O Hf Hf O O Hf O O O Hf Hf Hf O Hf O O Hf O O O O O O O O Ta Li O Ta O O O O O Ta O Li Ta O O O O Ta Ta", "tags": "011011000100011110110110101111011001110111111100100100111010000011000100212111112222122221121212211111221112212111212121221212121222212221112211111111111111111111111111", "positions_angstrom": [[5.265, 9.789, 6.125], [7.629, 5.712, 9.191], [8.487, 9.432, 16.333], [4.364, 3.748, 6.53], [8.594, 4.965, 10.27], [0.468, 7.066, 11.95], [2.082, 4.79, 7.181], [4.171, 7.804, 8.139], [0.012, 1.104, 6.852], [3.816, 9.535, 11.758], [4.382, 6.175, 7.858], [0.307, 8.926, 5.861], [2.952, 1.602, 7.335], [6.235, 0.351, 12.736], [8.253, 7.897, 10.861], [6.379, 2.548, 10.897], [5.392, 5.029, 12.939], [5.263, 8.869, 7.503], [0.043, 3.629, 11.323], [7.394, 9.04, 11.563], [6.665, 4.502, 8.651], [3.359, 8.102, 11.118], [1.801, 2.936, 9.058], [0.81, 10.486, 5.964], [7.178, 9.588, 13.055], [8.231, 9.89, 6.098], [9.264, 10.244, 15.185], [4.36, 5.267, 11.75], [0.246, 5.668, 13.078], [0.31, 9.773, 15.002], [0.596, 0.721, 8.35], [5.784, 1.826, 12.267], [9.328, 3.451, 13.717], [3.448, 6.298, 5.489], [4.139, 8.991, 5.199], [9.352, 7.443, 11.945], [3.154, 0.5, 11.486], [4.171, 1.664, 11.972], [2.056, 1.378, 8.668], [1.774, 7.962, 11.338], [9.224, 8.377, 9.656], [6.644, 8.384, 14.059], [7.107, 6.901, 10.203], [2.897, 4.756, 12.288], [10.185, 4.775, 10.212], [1.833, 0.42, 12.461], [1.498, 8.148, 5.07], [10.365, 4.466, 8.657], [0.048, 4.035, 12.867], [6.758, 9.815, 5.439], [2.825, 8.132, 7.28], [5.783, 3.453, 9.632], [8.307, 6.558, 7.95], [2.994, 7.885, 5.672], [3.854, 8.223, 9.608], [2.763, 0.651, 9.923], [2.611, 4.5, 13.856], [8.932, 0.849, 6.489], [8.542, 10.104, 13.744], [9.318, 9.075, 5.171], [3.603, 5.219, 6.75], [0.397, 2.699, 6.742], [4.455, 2.186, 7.137], [5.073, 0.924, 6.3], [4.715, 4.461, 10.373], [0.528, 6.071, 10.606], [5.297, 2.321, 8.536], [10.45, 8.149, 7.279], [1.056, 3.74, 7.85], [4.214, 6.865, 11.656], [9.045, 8.014, 8.108], [8.076, 9.159, 7.53], [1.568, 5.631, 23.785], [3.264, 9.757, 18.191], [8.563, 5.631, 23.781], [8.624, 8.627, 18.224], [1.613, 7.012, 19.796], [3.351, 5.849, 19.665], [2.38, 5.874, 14.725], [6.815, 0.657, 19.715], [8.556, 2.821, 23.841], [1.562, 0.38, 23.791], [-0.186, 1.672, 23.419], [-0.182, 0.419, 21.835], [8.354, 3.387, 18.507], [8.57, 9.51, 22.321], [8.568, 0.382, 23.793], [-0.187, 3.145, 22.033], [3.315, 6.92, 23.417], [8.821, 1.749, 19.634], [5.144, 7.067, 19.694], [5.065, 8.07, 23.844], [6.81, 5.921, 19.795], [5.061, 0.38, 23.777], [1.505, 8.397, 18.347], [6.823, 0.413, 21.835], [1.566, 4.258, 22.314], [8.522, 4.575, 20.231], [3.231, 8.417, 14.269], [1.429, 1.752, 19.62], [5.083, 3.227, 18.375], [4.975, 9.77, 20.149], [8.56, 4.256, 22.315], [6.801, 5.667, 21.835], [-0.22, 5.881, 19.669], [3.308, 0.661, 19.672], [-0.177, 4.276, 18.455], [5.058, 4.26, 22.318], [1.568, 2.823, 23.842], [8.426, 7.069, 19.704], [1.565, 8.073, 23.843], [7.025, 7.337, 17.332], [1.584, 9.706, 20.171], [3.407, 1.988, 18.014], [6.82, 8.391, 22.032], [8.616, 9.736, 20.122], [5.06, 5.628, 23.796], [-0.238, 7.256, 18.113], [3.303, 0.411, 21.83], [7.259, 5.322, 14.932], [5.066, 9.502, 22.314], [5.058, 2.821, 23.842], [1.675, 4.531, 20.164], [3.316, 8.387, 22.024], [5.026, 1.763, 19.944], [3.31, 1.671, 23.411], [1.717, 3.313, 18.368], [3.312, 3.135, 22.016], [4.996, 4.521, 20.172], [6.814, 6.92, 23.419], [-0.182, 8.391, 22.022], [-0.18, 5.668, 21.83], [6.808, 3.141, 22.022], [-0.143, 0.462, 19.783], [-0.182, 6.924, 23.413], [1.567, 9.509, 22.316], [3.319, 5.664, 21.833], [5.039, 8.603, 18.386], [6.794, 2.053, 18.27], [-0.069, 9.791, 18.162], [6.811, 1.674, 23.413], [8.57, 8.071, 23.845], [3.327, 4.542, 18.139], [6.761, 4.632, 18.324], [6.758, 9.695, 18.361], [9.033, 7.212, 15.194], [1.3, 3.479, 13.807], [0.776, 7.878, 13.466], [3.375, 7.198, 17.866], [5.696, 4.153, 14.69], [3.876, -0.008, 16.46], [3.73, 3.675, 14.627], [0.372, 6.734, 15.011], [4.771, 8.735, 16.341], [1.102, 2.743, 16.548], [6.155, 2.666, 13.615], [5.48, 3.386, 16.379], [2.765, 0.439, 15.094], [7.131, 7.119, 15.427], [5.054, 6.21, 15.458], [2.776, 2.255, 15.626], [3.587, 7.342, 15.782], [9.456, 1.308, 15.49], [8.564, 3.494, 16.565], [0.047, 5.054, 15.674], [1.548, 7.728, 16.245], [1.904, 9.784, 13.998], [9.993, 3.122, 15.519]]}, "run_times": ["melt and quench of 2 cells with the learned potential PET-MAD, 64 runs (168 atoms): 2,199 to 11,601 s each on 4 vCPUs (AMD EPYC, Intel Xeon).", "r²SCAN relaxation, 127 runs (168 atoms): 124 to 690 s each on 16 vCPUs (AMD EPYC, Intel Xeon).", "HSE06 single point, 4 runs (168 atoms): 436 to 1,161 s each on 16 vCPUs (AMD EPYC, Intel Xeon)."]}